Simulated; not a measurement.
{"formula": "Rb2PbSbH", "space_group": "P2_1/m", "property": "relaxed structure and formation energy", "method": {"name": "r²SCAN+rVV10", "program": "dft"}, "notes": ["The values with spin–orbit coupling rest on a further run, with no atom moved. All the others leave it out.", "The hull is built from a list of measured and predicted phases of these elements, in the same method. Most of those were relaxed by a learned potential and then loosely by DFT, which in a few left the potential's cell as it was.", "Without spin–orbit coupling, which lowers free atoms of Tl, Pb, Bi and Po, the cohesive energy is too high.", "The formation energy leaves out zero-point energy, which matters with so much hydrogen.", "A label such as Rb1 counts that element's sites, in the structure's order.", "The formation energy is relative to bcc Rb, fcc Pb, rhombohedral Sb and H₂ molecules.", "Our list of phases has no other structure of this formula, so none was compared.", "Without spin–orbit coupling, a narrow gap in r²SCAN+rVV10 of a compound of Sb, Te, Hg or Tl can be too wide as well as too narrow."], "caution": "Some of these results are doubtful; see the notes after them.", "structure": {"cell": {"a": 9.78, "b": 4.382, "c": 9.742, "beta": 112.01}, "sites": [["Rb", "2e", 0.1437, 0.25, 0.1894], ["Rb", "2e", 0.7311, 0.25, 0.1376], ["Pb", "2e", 0.6467, 0.25, 0.4768], ["Sb", "2e", 0.5188, 0.25, 0.7267], ["H", "2e", 0.0787, 0.25, 0.8756]], "relaxed_in": "r²SCAN+rVV10", "before_relaxation": {"source": "a calculated one from the Alexandria database", "space_group": "P2_1/m", "cell": {"a": 9.956, "b": 4.44, "c": 9.97, "beta": 112.38}, "sites": [["Rb", "2e", 0.1465, 0.25, 0.1844], ["Rb", "2e", 0.7329, 0.25, 0.1385], ["Pb", "2e", 0.6415, 0.25, 0.4775], ["Sb", "2e", 0.5165, 0.25, 0.7277], ["H", "2e", 0.0782, 0.25, 0.8754]]}}, "values": {"formation_energy_eV_per_atom": -0.301, "energy_above_hull_meV_per_atom": 68, "cohesive_energy_eV_per_atom": 2.28, "band_gap_eV": 0.67, "gap_is_direct": false, "least_direct_gap_eV": 0.73, "density_g_per_cm3": 4.3, "volume_Å3_per_atom": 38.7, "magnetic_order": "none", "formation_energy_with_spin_orbit_eV_per_atom": -0.297, "band_gap_with_spin_orbit_eV": 0.57, "least_direct_gap_with_spin_orbit_eV": 0.58, "dimensions_of_bonding": 3, "is_polar": false, "nearest_neighbours_Å": {"Rb–H": 2.88, "Pb–Sb": 2.99}, "neighbours": {"Rb1": "3 H (1 at 2.88 and 2 at 2.98 Å), 2 Sb at 3.79 Å and 2 Pb at 3.82 Å", "Rb2": "2 H at 2.91 Å (98° apart), 1 Pb at 3.69 Å, 3 Sb (1 at 3.76 and 2 at 3.87 Å) and 1 Rb at 3.87 Å", "Pb": "3 Sb (2 at 2.99 and 1 at 3.13 Å), 3 Rb (1 at 3.69 and 2 at 3.82 Å) and 2 Pb at 3.77 Å", "Sb": "3 Pb (2 at 2.99 and 1 at 3.13 Å) and 5 Rb (1 at 3.76, 2 at 3.79 and 2 at 3.87 Å)", "H": "5 Rb (1 at 2.88, 2 at 2.91 and 2 at 2.98 Å) [HRb₅ square pyramid]"}, "lowest_mixture_of_other_formulas": [{"formula": "RbPb", "space_group": "I4_1/acd", "share_of_atoms": 0.4, "formation_energy_eV_per_atom": -0.35, "structure_is_from": "the Materials Project"}, {"formula": "RbSb", "space_group": "P2_1/c", "share_of_atoms": 0.4, "formation_energy_eV_per_atom": -0.569, "structure_is_from": "the Materials Project"}, {"formula": "H2", "space_group": "I4/mmm", "share_of_atoms": 0.2, "formation_energy_eV_per_atom": -0.004, "structure_is_from": "the Materials Project"}], "energy_above_that_mixture_meV_per_atom": 68}, "notes_on_the_results": {"notes": ["DFT reaches this structure both by itself and after a learned potential has taken the relaxation's first steps. No distortion of lower symmetry was looked for, except any that an order of spins or orbitals brings, so the crystal may be unstable against one.", "With a gap as narrow as this crystal's, r²SCAN+rVV10 can put the wrong valley lowest, as it does in Ge.", "No moments survive from a start with parallel spins.", "The band gap is indirect, from a point near k = (0.19, 0.13, −0.53) to the zone-boundary point k = (0.5, 0, −0.5). At their nearest, the two edges' k-points lie 0.30 Å⁻¹ apart. The least direct gap lies at the zone-boundary point k = (0.5, 0, −0.5). Here k is in the reciprocal axes of the conventional cell.", "Spin–orbit coupling changes the gap by at most a third, and on average narrows the direct gaps by under a third of the least one, so the bands are taken not to be inverted by it."], "on_the_method": {"known_error": "On compounds with a large volume per atom in our tests, it missed measured formation enthalpies by 0.06 eV per atom and volumes by 1.7% on average. Its competing phases and elements may have used any of our builds. Put on one zero, their energies agreed within 0.13 meV per atom in nine of ten, but about one magnetic run in fifty ended in another state."}}, "run_times": {"relaxation_and_ground_state": ["The learned potential PET-MAD, first guess at the structure, which DFT may not use (10 atoms): 12 s on 4 vCPUs (AMD EPYC).", "r²SCAN+rVV10 single point, 3 runs (10 atoms): from 5 s (36 k-points) to 19 s (30 k-points, spin-polarised) on 4 vCPUs, summing to 43 s.", "r²SCAN+rVV10 relaxation, 3 runs (10 atoms): from 13 s (30 k-points, 6 steps) to 42 s (48 k-points, 8 steps) on 16 vCPUs (Intel Xeon), summing to 74 s.", "r²SCAN+rVV10 single point with band energies, 2 runs (10 atoms, 72 k-points): 11 s (bands at 126 k-points) and 12 s (bands at 51 k-points) on 16 vCPUs (Intel Xeon).", "r²SCAN+rVV10+SOC single point with band energies, 2 runs (10 atoms, 36 k-points): 39 s (bands at 14 k-points) and 39 s (with a search for the band edges over many further k-points) on 16 vCPUs (Intel Xeon).", "Together these used 50 vCPU-minutes."]}}